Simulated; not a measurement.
{"pair": "Y–La", "atomic_numbers": [39, 57], "series": ["Short-range repulsion between Y and another atom", "Short-range repulsion between La and another atom"], "about": "The energy of two neutral atoms as they're pushed together, over that of the separate atoms in the same method. It sets how an ion scatters and slows in plasma etching, sputtering and implantation. Each value is that of the lowest electronic state found with the nuclei at rest. A real collision can be too fast to stay in that state, and can eject electrons, and in a solid the neighbours change the last few eV.", "method": "All-electron calculations in PySCF, spin-unrestricted, with scalar relativity (spin-free X2C), Gaussian nuclei, density fitting and no spin–orbit coupling. The basis is Dyall's uncontracted all-electron triple-zeta one, to which we added even-tempered diffuse functions, and d and f functions in its gaps. It has no counterpoise correction. Of the functionals, r²SCAN is the main one, and only ωB97M-V has a term for dispersion.", "search": "At each distance r²SCAN searched the spins and the numbers of filled σ, π, δ and φ orbitals, in the like double-zeta basis, with real orbitals and the symmetry C2v. It moved one electron at a time, tried the neighbouring distances' configurations and orbitals, and tried opposite spins on the two atoms. The other methods ranked up to twelve of its configurations within 2 eV of its lowest, in that basis. Its own lowest few and each of theirs were then run in the triple-zeta basis, where each method gives its lowest. They all start from r²SCAN's orbitals, so they can miss a state that it puts higher or lacks, as where Hartree–Fock would part the two spins further, or slide into another of the same symmetry. No solution's stability was tested, so one may be a saddle point, and too high. For each free atom, up to eight within 2 eV were run in every method. A d-block atom was also run from every high-spin filling of its s and d orbitals, and of their hybrids. Under about 100 eV, Hartree–Fock then made a like search of its own for the pair, and gives the lower of its two results. MP2 and CCSD(T) weren't run on that search's states.", "correlated_methods": "CCSD(T) is unrestricted MP2 in the triple-zeta basis, plus the difference between CCSD(T) and MP2 in the double-zeta one, without its highest empty orbitals. For the pair it's the lowest over the configurations that are lowest in r²SCAN, ωB97M-V or MP2. A run with an amplitude over 0.6 has broken down, and isn't counted, for the pair or for an atom. CCSD(T) also needs the same Hartree–Fock determinant in both bases. So under 100 eV it isn't given where a jump in the difference between their MP2 correlation energies suggests otherwise, as at about 0.2% of points. MP2 and CCSD(T) correlate the outer 22 of the 96 electrons, and are given only at distances where a gap still lies between those and the rest. In MP2 tests of four heavy pairs that freeze shallow shells, that raised the repulsion by up to 4% at 20 to 110 eV, and by up to 16% at a few eV.", "formulas": "ZBL, Kr–C and Molière aren't calculations of this pair. They're the general screened Coulomb formulas that simulators of sputtering and implantation use, with the last two on Firsov's screening length, as in SDTrimSP's manual (Mutzke et al., report IPP 2019-02).", "numerical_checks": "A sample of 89 pairs was searched again, about twice as widely. Atoms with open d shells are the hardest to search, and there is one such atom in 39 of those pairs, and two in 14. Of the sample's 1845 distances, the second search was over 0.05 eV lower at 5 (at worst by 0.08 eV, for Mg–La at 2.2 Å, or 4% of its energy of 2.11 eV), and the first at 4 (at worst by 0.12 eV, for Br–Zr at 2 Å, or 7.1% of its energy of -1.67 eV). At 24 test geometries of 12 pairs, a much finer grid, exact integrals on the same density, and dropping fewer nearly dependent functions each moved r²SCAN's repulsion by at most 0.004 eV, and at most 0.7%.", "lab_check": "This sort of pair hasn't been checked against measurements, which we have only for pairs of noble gases. Pairs of noble gases missed our check against 26 curves of 14 pairs, which were fitted to the scattering of fast beams between 1954 and 1974, and mostly come from one review (Leonas, Sov. Phys. Usp. 15, 266 (1973)). At the middles of those curves, from 0.4 to 78 eV, r²SCAN's closest approach is off by a mean 5.4% (the mark was 5%, the signed mean is +3.7% and the worst 13%), CCSD(T)'s by 5.4% and the ZBL formula's by 9.7%. In its changes between pairs, of a mean 0.61 Å, r²SCAN is off by 21% (the mark was a third), with the right sign in 219 of the 222 over 0.1 Å.", "doubts": ["CCSD(T) puts the free La atom's configuration that is lowest in r²SCAN 0.4 eV over another. So the two methods' curves end in unlike atoms, and r²SCAN's last few eV are less sure, as are the formulas' errors against them."], "free_atoms_in_r²SCAN": {"Y": {"spin": 1, "highest_filled_level_eV": -3.2}, "La": {"spin": 3, "highest_filled_level_eV": -2.94, "spin_in_other_methods": {"LDA": 1, "PBE0": 1, "ωB97M-V": 1, "MP2": 1, "CCSD(T)": 1}}}, "energies_eV": [{"distance_Å": 0.35, "r²SCAN": 8411.7, "LDA": 8388.2, "PBE0": 8407.6, "ωB97M-V": 8413.0, "Hartree–Fock": 8432.3, "MP2": 8425.0, "CCSD(T)": 8426.9, "ZBL": 8708.0, "Kr–C": 8105.2, "Molière": 9109.3}, {"distance_Å": 0.4, "r²SCAN": 5765.4, "LDA": 5746.0, "PBE0": 5763.2, "ωB97M-V": 5767.5, "Hartree–Fock": 5786.6, "MP2": 5778.1, "CCSD(T)": 5780.4, "ZBL": 6015.7, "Kr–C": 5566.0, "Molière": 6540.4}, {"distance_Å": 0.45, "r²SCAN": 4133.1, "LDA": 4116.3, "PBE0": 4132.2, "ωB97M-V": 4135.8, "Hartree–Fock": 4155.4, "MP2": 4145.6, "CCSD(T)": 4148.3, "ZBL": 4272.7, "Kr–C": 3924.1, "Molière": 4797.8}, {"distance_Å": 0.5, "r²SCAN": 3063.1, "LDA": 3048.2, "PBE0": 3062.2, "ωB97M-V": 3065.5, "Hartree–Fock": 3084.3, "MP2": 3075.9, "CCSD(T)": 3077.8, "ZBL": 3103.9, "Kr–C": 2827.4, "Molière": 3575.3}, {"distance_Å": 0.6, "r²SCAN": 1757.2, "LDA": 1745.8, "PBE0": 1756.8, "ωB97M-V": 1759.4, "Hartree–Fock": 1776.5, "MP2": 1767.6, "ZBL": 1726.2, "Kr–C": 1546.4, "Molière": 2052.9}, {"distance_Å": 0.7, "r²SCAN": 1023.2, "LDA": 1013.9, "PBE0": 1023.2, "ωB97M-V": 1025.6, "Hartree–Fock": 1040.2, "MP2": 1031.4, "CCSD(T)": 1034.0, "ZBL": 1011.9, "Kr–C": 891.9, "Molière": 1215.8}, {"distance_Å": 0.8, "r²SCAN": 621.7, "LDA": 614.1, "PBE0": 622.0, "ωB97M-V": 623.7, "Hartree–Fock": 636.9, "MP2": 628.2, "CCSD(T)": 630.1, "ZBL": 616.8, "Kr–C": 534.6, "Molière": 735.7}, {"distance_Å": 0.9, "r²SCAN": 398.8, "LDA": 392.6, "PBE0": 399.7, "ωB97M-V": 401.1, "Hartree–Fock": 413.2, "MP2": 403.0, "CCSD(T)": 406.9, "ZBL": 387.8, "Kr–C": 329.6, "Molière": 452.4}, {"distance_Å": 1.0, "r²SCAN": 265.0, "LDA": 259.6, "PBE0": 266.0, "ωB97M-V": 267.1, "Hartree–Fock": 279.2, "MP2": 269.0, "CCSD(T)": 272.5, "ZBL": 250.1, "Kr–C": 207.5, "Molière": 281.7}, {"distance_Å": 1.1, "r²SCAN": 179.0, "LDA": 174.2, "PBE0": 179.8, "ωB97M-V": 180.8, "Hartree–Fock": 191.9, "MP2": 183.3, "CCSD(T)": 185.4, "ZBL": 165.0, "Kr–C": 132.7, "Molière": 177.2}, {"distance_Å": 1.2, "r²SCAN": 120.9, "LDA": 116.8, "PBE0": 121.4, "ωB97M-V": 122.4, "Hartree–Fock": 132.2, "MP2": 124.0, "CCSD(T)": 126.1, "ZBL": 111.1, "Kr–C": 85.87, "Molière": 112.4}, {"distance_Å": 1.3, "r²SCAN": 82.03, "LDA": 78.85, "PBE0": 82.6, "ωB97M-V": 83.73, "Hartree–Fock": 91.46, "MP2": 85.0, "CCSD(T)": 86.68, "ZBL": 76.12, "Kr–C": 56.09, "Molière": 71.77}, {"distance_Å": 1.4, "r²SCAN": 55.2, "LDA": 52.28, "PBE0": 55.52, "ωB97M-V": 56.49, "Hartree–Fock": 63.2, "MP2": 57.47, "CCSD(T)": 58.96, "ZBL": 53.04, "Kr–C": 36.92, "Molière": 46.11}, {"distance_Å": 1.5, "r²SCAN": 36.77, "LDA": 34.26, "PBE0": 37.02, "ωB97M-V": 37.94, "Hartree–Fock": 43.74, "MP2": 38.61, "CCSD(T)": 39.99, "ZBL": 37.52, "Kr–C": 24.45, "Molière": 29.78}, {"distance_Å": 1.6, "r²SCAN": 24.28, "LDA": 22.1, "PBE0": 24.49, "ωB97M-V": 25.37, "Hartree–Fock": 30.41, "MP2": 25.74, "CCSD(T)": 27.03, "ZBL": 26.91, "Kr–C": 16.27, "Molière": 19.32}, {"distance_Å": 1.8, "r²SCAN": 9.87, "LDA": 8.167, "PBE0": 10.02, "ωB97M-V": 10.72, "Hartree–Fock": 14.7, "MP2": 10.78, "CCSD(T)": 11.87, "ZBL": 14.35, "Kr–C": 7.3, "Molière": 8.22}, {"distance_Å": 2.0, "r²SCAN": 3.202, "LDA": 1.28, "PBE0": 2.93, "ωB97M-V": 3.325, "Hartree–Fock": 6.941, "MP2": 3.214, "CCSD(T)": 4.107, "ZBL": 7.953, "Kr–C": 3.318, "Molière": 3.541}, {"distance_Å": 2.2, "r²SCAN": -0.027, "LDA": -1.617, "PBE0": -0.237, "ωB97M-V": 0.112, "Hartree–Fock": 3.1, "MP2": -0.169, "CCSD(T)": 0.524, "ZBL": 4.544, "Kr–C": 1.524, "Molière": 1.541}, {"distance_Å": 2.4, "r²SCAN": -1.21, "LDA": -2.555, "PBE0": -1.358, "ωB97M-V": -1.012, "Hartree–Fock": 1.284, "MP2": -1.423, "CCSD(T)": -0.9, "ZBL": 2.657, "Kr–C": 0.706, "Molière": 0.676}], "closest_approach": {"about": "The turning point of a head-on collision with that energy in the centre-of-mass frame, by interpolating each method's energies.", "values": [{"energy_eV": 1, "distance_Å": {"r²SCAN": 2.114, "LDA": 2.013, "PBE0": 2.098, "ωB97M-V": 2.122, "MP2": 2.108, "CCSD(T)": 2.16, "ZBL": 2.78, "Kr–C": 2.309, "Molière": 2.305}, "formulas'_errors_in_%_of_r²SCAN's_distance": {"ZBL": 31.5, "Kr–C": 9.2, "Molière": 9.0}, "of_the_methods_but_Hartree–Fock": {"spread_in_%_of_r²SCAN's_distance": 7.0, "against_ZBL": "all stop the atoms closer together"}}, {"energy_eV": 3, "distance_Å": {"r²SCAN": 2.009, "LDA": 1.932, "PBE0": 1.997, "ωB97M-V": 2.014, "Hartree–Fock": 2.208, "MP2": 2.009, "CCSD(T)": 2.046, "ZBL": 2.354, "Kr–C": 2.026, "Molière": 2.04}, "formulas'_errors_in_%_of_r²SCAN's_distance": {"ZBL": 17.2, "Kr–C": 0.8, "Molière": 1.5}, "of_the_methods_but_Hartree–Fock": {"spread_in_%_of_r²SCAN's_distance": 5.7, "against_ZBL": "all stop the atoms closer together"}}, {"energy_eV": 10, "distance_Å": {"r²SCAN": 1.797, "LDA": 1.764, "PBE0": 1.8, "ωB97M-V": 1.814, "Hartree–Fock": 1.904, "MP2": 1.815, "CCSD(T)": 1.837, "ZBL": 1.921, "Kr–C": 1.721, "Molière": 1.754}, "formulas'_errors_in_%_of_r²SCAN's_distance": {"ZBL": 6.9, "Kr–C": -4.2, "Molière": -2.4}, "of_the_methods_but_Hartree–Fock": {"spread_in_%_of_r²SCAN's_distance": 4.1, "against_ZBL": "all stop the atoms closer together"}}, {"energy_eV": 30, "distance_Å": {"r²SCAN": 1.55, "LDA": 1.531, "PBE0": 1.551, "ωB97M-V": 1.559, "Hartree–Fock": 1.604, "MP2": 1.563, "CCSD(T)": 1.574, "ZBL": 1.567, "Kr–C": 1.45, "Molière": 1.498}, "formulas'_errors_in_%_of_r²SCAN's_distance": {"ZBL": 1.1, "Kr–C": -6.4, "Molière": -3.3}, "of_the_methods_but_Hartree–Fock": {"spread_in_%_of_r²SCAN's_distance": 2.8, "against_ZBL": "they disagree on the sign"}}, {"energy_eV": 100, "distance_Å": {"r²SCAN": 1.249, "LDA": 1.24, "PBE0": 1.25, "ωB97M-V": 1.253, "Hartree–Fock": 1.276, "MP2": 1.257, "CCSD(T)": 1.262, "ZBL": 1.227, "Kr–C": 1.165, "Molière": 1.226}, "formulas'_errors_in_%_of_r²SCAN's_distance": {"ZBL": -1.7, "Kr–C": -6.7, "Molière": -1.8}, "of_the_methods_but_Hartree–Fock": {"spread_in_%_of_r²SCAN's_distance": 1.8, "against_ZBL": "all stop the atoms farther apart"}}, {"energy_eV": 300, "distance_Å": {"r²SCAN": 0.969, "LDA": 0.964, "PBE0": 0.97, "ωB97M-V": 0.971, "Hartree–Fock": 0.981, "MP2": 0.972, "CCSD(T)": 0.976, "ZBL": 0.958, "Kr–C": 0.92, "Molière": 0.987}, "formulas'_errors_in_%_of_r²SCAN's_distance": {"ZBL": -1.2, "Kr–C": -5.1, "Molière": 1.8}, "of_the_methods_but_Hartree–Fock": {"spread_in_%_of_r²SCAN's_distance": 1.1, "against_ZBL": "all stop the atoms farther apart"}}, {"energy_eV": 1000, "distance_Å": {"r²SCAN": 0.704, "LDA": 0.703, "PBE0": 0.704, "ωB97M-V": 0.705, "Hartree–Fock": 0.708, "MP2": 0.706, "CCSD(T)": 0.707, "ZBL": 0.702, "Kr–C": 0.679, "Molière": 0.738}, "formulas'_errors_in_%_of_r²SCAN's_distance": {"ZBL": -0.3, "Kr–C": -3.7, "Molière": 4.8}, "of_the_methods_but_Hartree–Fock": {"spread_in_%_of_r²SCAN's_distance": 0.6, "against_ZBL": "all stop the atoms farther apart"}}, {"energy_eV": 3000, "distance_Å": {"r²SCAN": 0.504, "LDA": 0.503, "PBE0": 0.504, "ωB97M-V": 0.504, "Hartree–Fock": 0.505, "MP2": 0.504, "CCSD(T)": 0.504, "ZBL": 0.506, "Kr–C": 0.4907, "Molière": 0.531}, "formulas'_errors_in_%_of_r²SCAN's_distance": {"ZBL": 0.4, "Kr–C": -2.5, "Molière": 5.4}, "of_the_methods_but_Hartree–Fock": {"spread_in_%_of_r²SCAN's_distance": 0.3, "against_ZBL": "all stop the atoms closer together"}}]}, "momentum_transfer_cross_section": {"about": "The classical scattering integral of 1 − cos θ over the impact area, at that energy in the centre-of-mass frame, by our own quadrature. A calculated curve counts only where it's positive, so the pair's attraction is left out. The nuclear stopping is the energy that the moving atom loses to one at rest, integrated over the impact area, and so is that area times half its loss in a head-on collision. It's for the elements' mean masses, and leaves out electronic stopping.", "values": [{"energy_eV": 100, "area_Å²": {"r²SCAN": 5.66, "LDA": 5.58, "PBE0": 5.68, "ωB97M-V": 5.71, "MP2": 5.75, "CCSD(T)": 5.8, "ZBL": 5.47, "Kr–C": 4.87, "Molière": 5.32}, "formulas'_errors_in_%_of_r²SCAN's_area": {"ZBL": -3.4, "Kr–C": -14.1, "Molière": -6.1}, "nuclear_stopping": {"Y on La": {"energy_in_the_laboratory_eV": 164, "eV_Å²": {"r²SCAN": 442.0, "ZBL": 427.0}}, "La on Y": {"energy_in_the_laboratory_eV": 256, "eV_Å²": {"r²SCAN": 691.0, "ZBL": 667.0}}}}, {"energy_eV": 300, "area_Å²": {"r²SCAN": 3.55, "LDA": 3.51, "PBE0": 3.56, "ωB97M-V": 3.57, "MP2": 3.59, "CCSD(T)": 3.61, "ZBL": 3.4, "Kr–C": 3.12, "Molière": 3.54}, "formulas'_errors_in_%_of_r²SCAN's_area": {"ZBL": -4.2, "Kr–C": -12.0, "Molière": -0.3}, "nuclear_stopping": {"Y on La": {"energy_in_the_laboratory_eV": 492, "eV_Å²": {"r²SCAN": 831.0, "ZBL": 796.0}}, "La on Y": {"energy_in_the_laboratory_eV": 769, "eV_Å²": {"r²SCAN": 1300.0, "ZBL": 1240.0}}}}, {"energy_eV": 1000, "area_Å²": {"r²SCAN": 1.91, "LDA": 1.9, "PBE0": 1.91, "ωB97M-V": 1.92, "MP2": 1.92, "CCSD(T)": 1.93, "ZBL": 1.89, "Kr–C": 1.76, "Molière": 2.07}, "formulas'_errors_in_%_of_r²SCAN's_area": {"ZBL": -1.2, "Kr–C": -7.9, "Molière": 8.3}, "nuclear_stopping": {"Y on La": {"energy_in_the_laboratory_eV": 1640, "eV_Å²": {"r²SCAN": 1490.0, "ZBL": 1480.0}}, "La on Y": {"energy_in_the_laboratory_eV": 2562, "eV_Å²": {"r²SCAN": 2330.0, "ZBL": 2300.0}}}}, {"energy_eV": 3000, "area_Å²": {"r²SCAN": 1.02, "LDA": 1.02, "PBE0": 1.02, "ωB97M-V": 1.03, "MP2": 1.03, "CCSD(T)": 1.02, "ZBL": 1.02, "Kr–C": 0.957, "Molière": 1.13}, "formulas'_errors_in_%_of_r²SCAN's_area": {"ZBL": -0.6, "Kr–C": -6.6, "Molière": 10.7}, "nuclear_stopping": {"Y on La": {"energy_in_the_laboratory_eV": 4920, "eV_Å²": {"r²SCAN": 2400.0, "ZBL": 2390.0}}, "La on Y": {"energy_in_the_laboratory_eV": 7687, "eV_Å²": {"r²SCAN": 3750.0, "ZBL": 3730.0}}}}]}, "electronic_states": {"about": "In r²SCAN. The screening is the energy as a share of the bare nuclei's repulsion. The spin is the excess of electrons with one spin over those with the other, or 2S. Where S² is well over S(S + 1), the determinant mixes several spin states, and its spin needn't be the true ground state's. Other methods' spins are given where their lowest configuration's differs. A dipole is positive if the second atom's end is. The next configuration's energy is over the lowest's, and is given only where one that was run lies within 1 eV. It has to differ in its numbers of σ, π, δ or φ electrons, or of doubly filled orbitals.", "values": [{"distance_Å": 0.35, "screening": 0.092, "electrons": "36 σ, 40 π, 16 δ, 4 φ", "spin": 0, "S²": 0.0, "highest_filled_level_eV": -4.84, "dipole_D": -2.78, "starts_tried": 6}, {"distance_Å": 0.4, "screening": 0.072, "electrons": "36 σ, 40 π, 16 δ, 4 φ", "spin": 0, "S²": 0.0, "highest_filled_level_eV": -4.32, "dipole_D": -3.28, "starts_tried": 12}, {"distance_Å": 0.45, "screening": 0.0581, "electrons": "36 σ, 40 π, 16 δ, 4 φ", "spin": 0, "S²": 0.0, "highest_filled_level_eV": -4.34, "dipole_D": -3.01, "spin_in_other_methods": {"Hartree–Fock": 2}, "next_configuration_eV": 0.51, "starts_tried": 24}, {"distance_Å": 0.5, "screening": 0.0478, "electrons": "36 σ, 38 π, 18 δ, 4 φ", "spin": 4, "S²": 6.01, "highest_filled_level_eV": -3.46, "dipole_D": -1.72, "next_configuration_eV": 0.91, "starts_tried": 28}, {"distance_Å": 0.6, "screening": 0.0329, "electrons": "36 σ, 40 π, 19 δ, 1 φ", "spin": 2, "S²": 2.01, "highest_filled_level_eV": -2.91, "dipole_D": -1.29, "next_configuration_eV": 0.95, "starts_tried": 35}, {"distance_Å": 0.7, "screening": 0.0224, "electrons": "37 σ, 41 π, 18 δ", "spin": 4, "S²": 6.01, "highest_filled_level_eV": -3.06, "dipole_D": -1.53, "next_configuration_eV": 0.24, "starts_tried": 27}, {"distance_Å": 0.8, "screening": 0.0155, "electrons": "38 σ, 42 π, 16 δ", "spin": 2, "S²": 2.01, "highest_filled_level_eV": -3.36, "dipole_D": 0.62, "starts_tried": 19}, {"distance_Å": 0.9, "screening": 0.0112, "electrons": "37 σ, 43 π, 16 δ", "spin": 2, "S²": 2.02, "highest_filled_level_eV": -2.66, "dipole_D": 2.76, "spin_in_other_methods": {"MP2": 0}, "next_configuration_eV": 0.2, "starts_tried": 19}, {"distance_Å": 1.0, "screening": 0.00828, "electrons": "37 σ, 43 π, 16 δ", "spin": 2, "S²": 2.01, "highest_filled_level_eV": -3.36, "dipole_D": 3.53, "spin_in_other_methods": {"LDA": 0, "MP2": 0}, "next_configuration_eV": 0.19, "starts_tried": 22}, {"distance_Å": 1.1, "screening": 0.00615, "electrons": "38 σ, 42 π, 16 δ", "spin": 2, "S²": 2.05, "highest_filled_level_eV": -3.31, "dipole_D": 3.41, "next_configuration_eV": 0.06, "starts_tried": 19}, {"distance_Å": 1.2, "screening": 0.00453, "electrons": "38 σ, 42 π, 16 δ", "spin": 2, "S²": 2.03, "highest_filled_level_eV": -3.84, "dipole_D": 2.25, "next_configuration_eV": 0.67, "starts_tried": 24}, {"distance_Å": 1.3, "screening": 0.00333, "electrons": "39 σ, 42 π, 15 δ", "spin": 4, "S²": 6.01, "highest_filled_level_eV": -3.55, "dipole_D": 0.96, "next_configuration_eV": 0.74, "starts_tried": 21}, {"distance_Å": 1.4, "screening": 0.00241, "electrons": "40 σ, 42 π, 14 δ", "spin": 4, "S²": 6.01, "highest_filled_level_eV": -3.53, "dipole_D": 0.86, "next_configuration_eV": 0.64, "starts_tried": 24}, {"distance_Å": 1.5, "screening": 0.00172, "electrons": "40 σ, 42 π, 14 δ", "spin": 4, "S²": 6.01, "highest_filled_level_eV": -3.54, "dipole_D": 1.13, "next_configuration_eV": 0.78, "starts_tried": 23}, {"distance_Å": 1.6, "screening": 0.00121, "electrons": "40 σ, 42 π, 14 δ", "spin": 4, "S²": 6.01, "highest_filled_level_eV": -3.05, "dipole_D": 1.04, "next_configuration_eV": 0.72, "starts_tried": 23}, {"distance_Å": 1.8, "screening": 0.000555, "electrons": "40 σ, 42 π, 14 δ", "spin": 4, "S²": 6.01, "highest_filled_level_eV": -2.5, "dipole_D": 0.73, "spin_in_other_methods": {"ωB97M-V": 0}, "next_configuration_eV": 0.28, "starts_tried": 22}, {"distance_Å": 2.0, "screening": 0.0002, "electrons": "40 σ, 44 π, 12 δ", "spin": 0, "S²": 0.0, "highest_filled_level_eV": -2.49, "dipole_D": -0.11, "spin_in_other_methods": {"Hartree–Fock": 6}, "next_configuration_eV": 0.02, "starts_tried": 20}, {"distance_Å": 2.2, "screening": -1.83e-06, "electrons": "40 σ, 44 π, 12 δ", "spin": 0, "S²": 0.0, "highest_filled_level_eV": -2.7, "dipole_D": 0.64, "spin_in_other_methods": {"Hartree–Fock": 6}, "next_configuration_eV": 0.2, "starts_tried": 26}, {"distance_Å": 2.4, "screening": -9.07e-05, "electrons": "40 σ, 44 π, 12 δ", "spin": 0, "S²": 0.02, "highest_filled_level_eV": -2.93, "dipole_D": 1.76, "spin_in_other_methods": {"Hartree–Fock": 6}, "next_configuration_eV": 0.02, "starts_tried": 21}]}, "convergence_with_the_basis": [{"distance_Å": 0.5, "r²SCAN_eV": {"double_zeta": 3101.7, "triple_zeta": 3063.1, "quadruple_zeta": 3044.4}, "triple_over_quadruple_in_%": 0.6}, {"distance_Å": 1.0, "r²SCAN_eV": {"double_zeta": 269.1, "triple_zeta": 265.0, "quadruple_zeta": 262.8}, "triple_over_quadruple_in_%": 0.8}, {"distance_Å": 1.6, "r²SCAN_eV": {"double_zeta": 24.48, "triple_zeta": 24.28, "quadruple_zeta": 23.94}, "triple_over_quadruple_in_%": 1.4}, {"distance_Å": 2.0, "r²SCAN_eV": {"double_zeta": 3.26, "triple_zeta": 3.202, "quadruple_zeta": 3.15}, "triple_over_quadruple_in_%": 1.7}], "against_VASP": {"about": "How close VASP's PAW files can come. These are other runs than those above: r²SCAN without spin and with Fermi smearing of 0.3 eV, for the pair and its atoms, so that both codes treat spin and occupations alike. The values are free energies. VASP had its PBE-made files, a cubic box of 11 Å and the stated cutoff. Its error is against PySCF with all electrons, and includes those of its frozen cores, its overlapping spheres, its cutoff and its box, and that of PySCF's basis. The box's reached 3.5% in tests with Cs, at 3 eV. VASP's error is given as a percentage only where the all-electron repulsion is over 3 eV. A null is a run that didn't converge or finish, as VASP's may not where its spheres overlap far.", "values": [{"distance_Å": 1.0, "all_electrons_eV": 265.0, "VASP_eV": {"Y_sv and La_s at 400 eV": 268.4, "Y_sv and La at 400 eV": 117.8, "Y_sv_GW and La_GW at 900 eV": 269.8}, "error_in_%": {"Y_sv and La_s at 400 eV": 1.3, "Y_sv and La at 400 eV": -55.5, "Y_sv_GW and La_GW at 900 eV": 1.8}}, {"distance_Å": 1.1, "all_electrons_eV": 179.0, "VASP_eV": {"Y_sv and La_s at 400 eV": 192.2, "Y_sv and La at 400 eV": 62.67, "Y_sv_GW and La_GW at 900 eV": 184.0}, "error_in_%": {"Y_sv and La_s at 400 eV": 7.3, "Y_sv and La at 400 eV": -65.0, "Y_sv_GW and La_GW at 900 eV": 2.8}}, {"distance_Å": 1.2, "all_electrons_eV": 121.1, "VASP_eV": {"Y_sv and La_s at 400 eV": 136.6, "Y_sv and La at 400 eV": 43.03, "Y_sv_GW and La_GW at 900 eV": 125.0}, "error_in_%": {"Y_sv and La_s at 400 eV": 12.9, "Y_sv and La at 400 eV": -64.5, "Y_sv_GW and La_GW at 900 eV": 3.3}}, {"distance_Å": 1.3, "all_electrons_eV": 82.54, "VASP_eV": {"Y_sv and La_s at 400 eV": 96.76, "Y_sv and La at 400 eV": 44.63, "Y_sv_GW and La_GW at 900 eV": 85.05}, "error_in_%": {"Y_sv and La_s at 400 eV": 17.2, "Y_sv and La at 400 eV": -45.9, "Y_sv_GW and La_GW at 900 eV": 3.0}}, {"distance_Å": 1.4, "all_electrons_eV": 55.73, "VASP_eV": {"Y_sv and La_s at 400 eV": 68.45, "Y_sv and La at 400 eV": 45.83, "Y_sv_GW and La_GW at 900 eV": 56.93}, "error_in_%": {"Y_sv and La_s at 400 eV": 22.8, "Y_sv and La at 400 eV": -17.8, "Y_sv_GW and La_GW at 900 eV": 2.1}}, {"distance_Å": 1.5, "all_electrons_eV": 37.39, "VASP_eV": {"Y_sv and La_s at 400 eV": 48.07, "Y_sv and La at 400 eV": 36.08, "Y_sv_GW and La_GW at 900 eV": 37.73}, "error_in_%": {"Y_sv and La_s at 400 eV": 28.6, "Y_sv and La at 400 eV": -3.5, "Y_sv_GW and La_GW at 900 eV": 0.9}}, {"distance_Å": 1.6, "all_electrons_eV": 24.82, "VASP_eV": {"Y_sv and La_s at 400 eV": 32.88, "Y_sv and La at 400 eV": 25.16, "Y_sv_GW and La_GW at 900 eV": 24.76}, "error_in_%": {"Y_sv and La_s at 400 eV": 32.5, "Y_sv and La at 400 eV": 1.4, "Y_sv_GW and La_GW at 900 eV": -0.2}}, {"distance_Å": 1.8, "all_electrons_eV": 10.07, "VASP_eV": {"Y_sv and La_s at 400 eV": 13.13, "Y_sv and La at 400 eV": 10.22, "Y_sv_GW and La_GW at 900 eV": 9.856}, "error_in_%": {"Y_sv and La_s at 400 eV": 30.4, "Y_sv and La at 400 eV": 1.4, "Y_sv_GW and La_GW at 900 eV": -2.2}}, {"distance_Å": 2.0, "all_electrons_eV": 3.003, "VASP_eV": {"Y_sv and La_s at 400 eV": 3.681, "Y_sv and La at 400 eV": 2.951, "Y_sv_GW and La_GW at 900 eV": 2.873}, "error_in_%": {"Y_sv and La_s at 400 eV": 22.6, "Y_sv and La at 400 eV": -1.7, "Y_sv_GW and La_GW at 900 eV": -4.3}}, {"distance_Å": 2.2, "all_electrons_eV": -0.146, "VASP_eV": {"Y_sv and La_s at 400 eV": 0.013, "Y_sv and La at 400 eV": -0.178, "Y_sv_GW and La_GW at 900 eV": -0.208}}, {"distance_Å": 2.4, "all_electrons_eV": -1.36, "VASP_eV": {"Y_sv and La_s at 400 eV": -1.278, "Y_sv and La at 400 eV": -1.381, "Y_sv_GW and La_GW at 900 eV": -1.397}}]}, "notes_on_the_results": {"doubts": ["CCSD(T) gave no result at 0.6 Å, as it or its Hartree–Fock run didn't converge, or its frozen orbitals had no gap above them in the smaller basis."]}, "run_times": ["a free atom's levels in PySCF, in r²SCAN and then Hartree–Fock, to choose its frozen core, 2 runs (1 atoms): 4 to 38 s each on 16 vCPUs (AMD EPYC).", "all-electron runs of a free atom in PySCF: a search of its configurations in r²SCAN, and then LDA, PBE0, ωB97M-V, Hartree–Fock, MP2 and CCSD(T), 2 runs (1 atoms): 101 to 1,109 s each on 16 vCPUs (AMD EPYC, Intel Xeon).", "all-electron runs of the pair at each distance in PySCF: a search of its configurations in r²SCAN, and then LDA, PBE0, ωB97M-V, Hartree–Fock, MP2 and CCSD(T) (2 atoms): 12,064 s on 32 vCPUs (AMD EPYC).", "a search of the pair's configurations, in all-electron Hartree–Fock in PySCF (2 atoms): 5,536 s on 16 vCPUs (AMD EPYC).", "all-electron runs of a free atom in PySCF, from each high-spin filling of its s and d orbitals: r²SCAN, LDA, PBE0, ωB97M-V, Hartree–Fock, MP2 and CCSD(T), 2 runs (1 atoms): 120 to 570 s each on 16 vCPUs (AMD EPYC).", "all-electron r²SCAN single points without spin in PySCF, of the pair and its atoms (2 atoms): 232 s on 16 vCPUs (AMD EPYC)."]}